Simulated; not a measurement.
{"formula": "La2HgC2", "space_group": "C2/c", "property": "orbital make-up of the electronic states", "method": {"name": "r²SCAN, with Löwdin's projections of the states", "program": "our DFT code", "known_error": "In our tests on 61 crystals, our DFT code and VASP agreed within 0.05 eV on a centre and 1 point on a share nine times in ten, but another choice of orbitals often changes a share by 10 to 60% of itself, and typically moves a centre by 0.1 eV, or by 0.3 for an early metal's d and 0.7 for a metal's p."}, "notes": ["Our DFT code projects the states on free atoms' orbitals, made orthogonal by Löwdin's method, and our own script averages over energy, so counts and shares are approximate.", "A shell's centre is the mean energy of the middle 80% of its filled states, over all its element's atoms, and its marks are the means around their 10% and 90% points. Its count includes its share of the bonds, so a formally empty shell has one too.", "Energies are from the Fermi level, and states are counted down to −12 eV, or −17 for La 5d, Hg 5d and C 2p. A shell may have gaps between its marks, so its centre is a mean and needn't be a level. Weight in a distant band can pull a mark far out, and the centre too.", "Densities of states are of both spins, and are converged to about 5%, except beside narrow peaks and in dips. Those at the Fermi level are averaged over about 0.1 eV, so beside a steep edge they take in its tail.", "The rest of the states lies in shells that aren't named, such as most elements' outer s, or in no orbital, as between the atoms. Most metals' empty p shells aren't projected on, so their neighbours' counts and shares take in part of that weight.", "The d shell of La is wide enough to take in part of the neighbours' states, so its weight in the filled states and at the Fermi level can be too high.", "The f shell of La is empty in the free atom, so its count is mixed in from other states, and its weight in the filled states and at the Fermi level depends much on the projection.", "These states are calculated without spin–orbit coupling, which would split Hg 5d."], "structure": {"cell": {"a": 16.604, "b": 4.222, "c": 7.119, "beta": 114.87}, "sites": [["La", "8f", 0.1512, 0.1749, 0.0896], ["Hg", "4e", 0, 0.3809, 0.25], ["C", "8f", 0.2259, 0.3671, 0.5139]], "relaxed_in": "r²SCAN", "starting_structure": "a calculated one from the Alexandria database"}, "values": {"filled_shells": {"La 5d": {"electrons_per_atom": 2.1, "centre_eV": -2.52, "lower_mark_eV": -7.0, "upper_mark_eV": -0.3}, "La 4f": {"electrons_per_atom": 0.2, "centre_eV": -2.23, "lower_mark_eV": -6.2, "upper_mark_eV": -0.2}, "Hg 5d": {"electrons_per_atom": 9.9, "centre_eV": -7.64, "lower_mark_eV": -7.8, "upper_mark_eV": -7.4}, "C 2p": {"electrons_per_atom": 3.0, "centre_eV": -4.15, "lower_mark_eV": -9.2, "upper_mark_eV": -1.5}}, "states_at_the_fermi_level_per_eV_per_atom": 0.34, "mean_states_per_eV_per_atom_in_ranges_from_the_fermi_level": {"−1.5 to 0 eV": 0.51, "−0.3 to 0 eV": 0.56, "0 to 0.3 eV": 0.37, "0 to 1.5 eV": 0.57}, "shares_at_the_fermi_level_percent": {"La 5d": 53, "C 2p": 18, "La 4f": 8, "Hg 5d": 1, "the rest": 19}, "states_at_the_fermi_level_per_eV_per_atom_of_its_element": {"La 5d": 0.46, "La 4f": 0.071, "Hg 5d": 0.01, "C 2p": 0.16}}, "ground_state": {"method": "r²SCAN", "program": "our DFT code", "energy_above_hull_meV_per_atom": 0, "magnetic_order": "none"}, "notes_on_the_results": {"notes": ["Within 1.5 eV of the Fermi level the density of states, per eV and atom and averaged over about 0.1 eV, is highest (0.82) at +1.35 eV. Within 1.5 eV of the Fermi level it is lowest (0.22) at the lower end of that range."]}, "run_times": {"this_property": ["Our DFT code, r²SCAN single point with density of states (10 atoms, 486 k-points, 2,560-point k-mesh for the density of states): 87 s on 16 vCPUs (Intel Xeon)."]}}